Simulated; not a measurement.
{"formula": "ZnAs2", "space_group": "P4_32_12", "property": "point defect", "of": {"defect": "S on As's site", "site": ["As", "8b", 0.004, 0.9796, 0.8736]}, "method": {"name": "HSE06 supercell at one k-point, with the atoms held where r²SCAN left them after a search in PBEsol, and corrected for its size", "program": "VASP 6.6.1, with our DFT code for the band gap and the permittivities, and pydefect 0.10.1 for the correction"}, "notes": ["Charges from +1 to −1 were calculated, in a supercell of 96 atoms whose images lie 10.8 Å apart. There, at one mean-value k-point, away from Γ, VASP relaxed twelve defect structures with PBEsol, and then, with r²SCAN, the best at each charge that the defect held. A relaxation stops, often at its first step in the second functional, once it is predicted to gain under 4 meV more in the first or 8 meV in the second, and that gain is counted. One that runs out of steps may have up to 50 meV left. The size correction (after Kumagai and Oba) uses a static permittivity of 11.2 to 12.0 by axis. Of two sites it is on the one that is lowest at a charge of +1, by 0.16 eV in PBEsol. Its other charges were started only there, and on another site its levels may differ.", "Only the nearest neighbours are listed, so longer bonds may be left out.", "The remaining notes are on the crystal's structure and ground state.", "The gap in r²SCAN is typically 20 to 30% too narrow, by our tests."], "caution": "Some of these results are doubtful; see the notes after them.", "values": {"host_band_gap_eV": 1.73, "stable_charges": [1, 0, -1], "transition_levels": [{"charges": "+1/0", "above_valence_band_eV": 1.23, "below_conduction_band_eV": 0.5}, {"charges": "0/-1", "above_valence_band_eV": 1.51, "below_conduction_band_eV": 0.22}]}, "structure": {"cell": {"a": 5.378, "c": 19.338}, "sites": [["Zn", "8b", 0.14, 0.3498, 0.1983], ["As", "8b", 0.004, 0.9796, 0.8736], ["As", "8b", 0.1728, 0.6886, 0.4455]], "relaxed_in": "r²SCAN", "starting_structure": "a guess, made by putting other elements into another crystal's structure, and relaxing or resizing it with learned potentials"}, "ground_state": {"method": "r²SCAN", "program": "our DFT code", "energy_above_hull_meV_per_atom": 0, "magnetic_order": "none"}, "notes_on_the_results": {"notes": ["VASP then ran HSE06 on three of the defect's structures and on the perfect cell, with the atoms held. Those are the states that were stable in r²SCAN or might become so, and the hybrid hasn't tested any other charge. The valence-band top is the perfect cell's highest level, moved by r²SCAN's step from its k-point to the true top, and the gap of 1.7 eV is HSE06's by our DFT code.", "As the Fermi level rises through the gap, the defect's charge goes from +1 to 0, then −1. (+1/0) lies 1.23 eV above the valence-band top and 0.50 eV below the conduction-band bottom. (0/−1) lies 1.51 eV above the valence-band top and 0.22 eV below the conduction-band bottom.", "Counting from the valence-band top, the study from r²SCAN's energies, in the same gap, has (+1/0) at 1.09 eV; (0/−1) at 1.36 eV.", "At a charge of +1, it has 2 As at 2.32 to 2.42 Å and 2 Zn at 2.48 to 2.53 Å, where As had 2 As at 2.40 to 2.45 Å and 2 Zn at 2.47 Å. At a charge of 0, with one unpaired electron and 56% of the atoms' spin on one As, it has 1 As at 2.31 Å and 2 Zn at 2.40 to 2.43 Å, where As had 2 As at 2.40 to 2.45 Å and 2 Zn at 2.47 Å (of which 1 As is now 2.85 Å away), and lies 0.3 Å off the site. At a charge of −1, it has 1 As at 2.28 Å and 2 Zn at 2.36 to 2.39 Å, where As had 2 As at 2.40 to 2.45 Å and 2 Zn at 2.47 Å (of which 1 As is now 3.00 Å away), and lies 0.5 Å off the site.", "Another form of this crystal is 4 meV per atom lower, so this one may be unstable to a distortion that this supercell can't hold."], "on_the_method": {"known_error": "Twenty donors' levels were 0.13 eV from measured ones on average, but the eight deeper than 0.1 eV were 0.3 off and the worst 1.2."}}, "run_times": {"this_property": ["Our DFT code, r²SCAN single point (24 atoms, 18 k-points): 18 s on 4 vCPUs (AMD EPYC).", "Our DFT code, HSE06 single point with band energies (24 atoms, 36 k-points, bands at 2 k-points): 3.9 min on 32 vCPUs (AMD EPYC).", "Our DFT code, r²SCAN single point with band energies (24 atoms, 36 k-points, bands at 4 k-points): 36 s on 4 vCPUs (AMD EPYC).", "Our DFT code, r²SCAN DFPT Γ-point phonons, permittivity and Born charges with their ground state (24 atoms, 50 k-points, 144-point k-mesh for the density and further k-points of its own for the field's response): 5.0 min on 16 vCPUs (AMD EPYC).", "pydefect, finite-size charge corrections, 13 runs: 2 to 3 s each on 4 vCPUs (AMD EPYC), summing to 30 s.", "Its runs, timed or not, include those on the perfect crystal, and the semilocal search for the defect's structures."]}}